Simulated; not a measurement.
{"material": "Pm-3m CoAl(110) on Fm-3m Ac(110)", "family": "joints between two conductors", "design": {"substrate": "Ac", "film": "CoAl", "fit": 1}, "method": "One abrupt interface between two stoichiometric slabs in vacuum, at 0 K, with the film strained to the substrate. Indices are on the axes of each space group's standard setting. Each crystal was relaxed beforehand in r²SCAN+rVV10 in VASP. The learned potential PET-MAD ranked its faces and endings, and with D3 chose the arrangement, and but for magnetic metals and some other magnets set the film's thinning and inner displacements and each slab's far face, which DFT holds as they are. r²SCAN+rVV10 in our DFT code (PAW, 480 eV, dipole correction) relaxed up to 6 Å on each side of the interface, and the same atoms of each slab alone, for up to three pairs of endings. The values are those of the pair with the highest work of separation less the cost of its two cuts, which is the potential's less what the bare slabs gain in DFT.", "check_against_measurements": {"summary": "The works were compared with published values for 30 pairs. The 6 pairs of solid elements, whose values rest on estimated surface energies, were 0.27 J/m² off (root mean square), but the 24 of a metal on a carbide, nitride or boride, mostly measured as liquid drops and then raised by 28% (the median by which the solid metals' calculated surface energies exceed their liquids' measured surface tensions), were 1.3 J/m² too high on average, and their differences hardly beat predicting none (1.15 against 1.26 J/m²). The work functions of 41 faces, nearly all of elements, were 0.31 eV off, and 0.11 eV too low on average. Works between other compounds, and the distance, are unchecked. About a fifth of the library was added after this comparison: most of its magnets, ordered alloys and semimetals, every crystal of over 24 atoms, and those with Pr, Nd or a noble gas.", "properties": {"work of separation": {"bar": "missed, with an error in a change of 1.18 J/m², against a bar of 0.45 and 1.44 for predicting no change", "least_change_taken_as_resolved": "1.45 J/m²"}, "contact potential": {"bar": "missed, with an error in a change of 0.41 eV, against a bar of 0.30 and 0.82 for predicting no change", "least_change_taken_as_resolved": "0.45 eV"}}}, "warnings": ["Nothing tests how far the two crystals would react in time, or whether this interface could be grown. Other faces, endings or oxygen contents can give very different values."], "caution": "Some of these results are doubtful; see the notes after them.", "substrate": {"formula": "Ac", "space_group": "Fm-3m", "lattice_lengths_A": [5.657, 5.657, 5.657], "face": "(110)", "cells_in_the_ending": 1, "outer_planes_before_relaxing": "Ac, Ac at 2.0 Å", "bare_work_function_eV": 2.81}, "film": {"formula": "CoAl", "space_group": "Pm-3m", "lattice_lengths_A": [2.817, 2.817, 2.817], "face": "(110)", "cells_in_the_ending": 1, "outer_planes_before_relaxing": "CoAl, CoAl at 2.0 Å", "on_the_relaxed_bare_face": "each element's outermost atom lies at a depth of 0.0 Å for Al and 0.2 Å for Co", "note": "The lattice lengths are the unstrained crystal's, and the bare levels the strained film's.", "bare_work_function_eV": 5.0}, "fit": "2 cells of CoAl(110) on 1 of Ac(110), with [1-10] along [1-10], in 22.6 Å² and 30 atoms; the film is strained by +0.4% and +0.4% in the plane and +0.0% along its normal", "values": {"work_of_separation_J_per_m2": 2.27, "shortest_distance_across_A": 2.54, "contact_potential_eV": 2.19}, "standard_errors": {}, "definitions": {"work_of_separation_J_per_m2": "The energy to part the interface into two relaxed slabs, with the film still strained.", "shortest_distance_across_A": "The shortest distance between an atom of the substrate and one of the film.", "contact_potential_eV": "The film's work function less the substrate's, on the bare faces that join."}, "search": ["the learned potential PET-MAD, with D3's dispersion, relaxed 32 placings, and has a work of separation of 2.94 J/m² for this one", "CoAl ends, before relaxing and in one cell of its face, in CoAl, CoAl at 2.0 Å"], "other_endings": [], "bonding": "shortest distance across 2.54 Å (Co–Ac, the film's atom first); contacts within 1.17 times their covalent radii and 0.7 Å of both atoms' shortest: Co–Ac 8.8 per nm² at 2.54–3.71 Å, Al–Ac 8.8 per nm² at 3.61 Å", "structure": {"cell_A": [[4.0, 0.0, 0.0], [0.0, 5.657, 0.0], [0.0, 0.0, 34.56]], "symbols": "Ac Ac Ac Ac Ac Ac Co Al Co Al Co Al Co Al Co Al Co Al Co Al Co Al Co Al Co Al Co Al Co Al", "substrate_atoms": 6, "positions_from_the_learned_potential_A": [[2.0, 2.84, 6.73], [3.99, 0.01, 8.57], [2.0, 2.84, 10.51], [0.1, 0.01, 12.22], [3.27, 2.83, 14.5], [1.51, 0.0, 15.48], [3.51, 2.84, 27.67], [1.51, 4.26, 27.83], [1.51, 2.84, 25.74], [3.51, 4.26, 25.78], [3.51, 2.85, 23.79], [1.51, 4.26, 23.8], [1.51, 2.85, 21.82], [3.51, 4.27, 21.81], [3.51, 2.85, 19.85], [1.51, 4.23, 19.83], [1.51, 2.85, 17.77], [3.51, 4.24, 17.81], [3.51, 0.02, 27.67], [1.51, 1.43, 27.83], [1.51, 0.02, 25.74], [3.51, 1.43, 25.78], [3.51, 0.02, 23.79], [1.51, 1.43, 23.8], [1.51, 0.02, 21.81], [3.51, 1.43, 21.81], [3.51, 0.02, 19.84], [1.51, 1.47, 19.83], [1.52, 0.02, 18.01], [3.51, 1.45, 17.81]], "relaxed_positions_A": [[2.0, 2.84, 6.73], [3.99, 0.01, 8.57], [2.0, 2.84, 10.51], [0.09, 0.01, 12.38], [3.17, 2.84, 14.76], [1.52, 0.01, 15.73], [3.46, 2.84, 27.97], [1.46, 4.26, 28.13], [1.46, 2.84, 26.04], [3.46, 4.26, 26.08], [3.46, 2.84, 24.09], [1.46, 4.26, 24.09], [1.46, 2.84, 22.11], [3.46, 4.26, 22.1], [3.46, 2.84, 20.13], [1.46, 4.22, 20.11], [1.46, 2.84, 18.06], [3.46, 4.23, 18.08], [3.46, 0.01, 27.97], [1.46, 1.43, 28.13], [1.46, 0.01, 26.04], [3.46, 1.43, 26.08], [3.46, 0.01, 24.09], [1.46, 1.43, 24.09], [1.46, 0.01, 22.1], [3.46, 1.42, 22.1], [3.46, 0.01, 20.12], [1.46, 1.46, 20.11], [1.45, 0.01, 18.27], [3.46, 1.46, 18.08]], "largest_force_eV_per_A": 0.026}, "notes_on_the_results": {"warnings": ["The joined cell has rearranged, moving an atom of Ac in Ac by 1.7 Å, and another search could end elsewhere."]}, "run_times": ["structure search with the learned potential PET-MAD and D3 (30 atoms): 101 s on 16 vCPUs (AMD EPYC).", "r²SCAN+rVV10 relaxation of a slab in our DFT code, 2 runs (6 to 30 atoms): 39 to 855 s each on 16 vCPUs (AMD EPYC, Intel Xeon).", "r²SCAN+rVV10 single point of a slab in our DFT code, 2 runs (6 to 30 atoms): 10 to 500 s each on 16 vCPUs (AMD EPYC, Intel Xeon).", "r²SCAN+rVV10 relaxation of a slab in our DFT code (24 atoms): 17 s on 16 vCPUs (Intel Xeon).", "r²SCAN+rVV10 single point of a slab in our DFT code (24 atoms): 22 s on 16 vCPUs (Intel Xeon)."]}